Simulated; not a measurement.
{"formula": "LaMg4Si2", "space_group": "P4_2/mnm", "property": "relaxed structure and formation energy", "method": {"name": "r²SCAN", "program": "dft", "known_error": "On alloys and other crystals with few anions or none in our tests, it missed measured formation enthalpies by 0.05 eV per atom and volumes by 1.5% on average. Its competing phases and elements may have used any of our builds. Put on one zero, their energies agreed within 0.13 meV per atom in nine of ten, but about one magnetic run in fifty ended in another state."}, "notes": ["A learned potential took the relaxation's first steps, and DFT finished it. No distortion of lower symmetry was looked for, except any that an order of spins or orbitals brings, so the crystal may be unstable against one.", "The hull is built from a list of measured and predicted phases of these elements, in the same method. Most of those were relaxed by a learned potential and then loosely by DFT, which in a few left the potential's cell as it was.", "The states at the Fermi level are averaged over about 0.1 eV.", "The formation energy is relative to double hcp La, hcp Mg and diamond Si.", "Our list of phases has no other structure of this formula, so none was compared."], "values": {"formation_energy_eV_per_atom": -0.333, "energy_above_hull_meV_per_atom": 43, "cohesive_energy_eV_per_atom": 3.21, "band_gap_eV": 0.0, "states_at_fermi_level_per_eV_per_atom": 0.33, "unenhanced_sommerfeld_coefficient_mJ_per_K2_per_mol_of_atoms": 0.77, "density_g_per_cm3": 3.18, "volume_Å3_per_atom": 21.83, "magnetic_order": "none", "dimensions_of_bonding": 3, "is_polar": false, "nearest_neighbours_Å": {"Mg–Si": 2.74, "La–Si": 3.25}, "neighbours": {"La": "6 Si (4 at 3.25 and 2 at 3.54 Å) and 12 Mg (8 at 3.65 and 4 at 3.72 Å)", "Mg": "3 Si (1 at 2.74 and 2 at 2.77 Å), 6 Mg (1 at 2.95, 4 at 3.08 and 1 at 3.14 Å) and 3 La (2 at 3.65 and 1 at 3.72 Å)", "Si": "6 Mg (2 at 2.74 and 4 at 2.77 Å) and 3 La (2 at 3.25 and 1 at 3.54 Å)"}, "lowest_mixture_of_other_formulas": [{"formula": "LaMg2Si2", "space_group": "P4/mmm", "share_of_atoms": 0.714, "formation_energy_eV_per_atom": -0.527, "structure_is_from": "the Materials Project"}, {"formula": "Mg", "share_of_atoms": 0.286}], "energy_above_that_mixture_meV_per_atom": 43}, "structure": {"cell": {"a": 8.455, "c": 4.276}, "sites": [["La", "2a", 0, 0, 0], ["Mg", "8i", 0.1618, 0.5914, 0], ["Si", "4f", 0.2957, 0.2957, 0]], "relaxed_in": "r²SCAN", "before_relaxation": {"source": "a calculated one from the Alexandria database", "space_group": "P4_2/mnm", "cell": {"a": 8.465, "c": 4.281}, "sites": [["La", "2a", 0, 0, 0], ["Mg", "8i", 0.1616, 0.5925, 0], ["Si", "4f", 0.2972, 0.2972, 0]]}}, "notes_on_the_results": {"notes": ["The relaxed crystal is itself among the listed phases, one from Alexandria.", "No lower state came from starting with parallel or opposed spins."]}, "run_times": {"relaxation_and_ground_state": ["The learned potential PET-MAD, first guess at the structure, which DFT may not use (14 atoms): 14 s on 4 vCPUs (AMD EPYC).", "r²SCAN single point, 9 runs: from 9 s (14 atoms, 128 k-points, light settings) to 37 s (28 atoms, 64 k-points, spin-polarised, light settings) on 4 vCPUs, summing to 2.9 min.", "r²SCAN relaxation (14 atoms, 160 k-points, 5 steps): 13 s on 16 vCPUs (Intel Xeon).", "r²SCAN single point with band energies (14 atoms, 160 k-points, bands at 84 k-points): 34 s on 4 vCPUs (Intel Xeon Platinum 8259CL).", "Together these used 18 vCPU-minutes."]}}